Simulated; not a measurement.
{"property": "adsorption energy", "adsorbate": "EtSH", "adsorbate_name": "ethanethiol", "adsorbate_formula": "C2H6S", "surface": "bare wurtzite ZnO(10-10)", "series": ["Adsorption of ethyl compounds, EtX, on bare wurtzite ZnO(10-10), changing the head group X", "Adsorption of EtSH on the bare nonpolar faces of hexagonal semiconductors, changing the compound", "Adsorption of EtSH on bare oxides, changing the oxide", "Adsorption of EtSH on wurtzite ZnO(10-10), changing how the surface is ended"], "definition": "The energy of the slab with one adsorbate, less those of the relaxed clean slab and the free adsorbate, so that a negative one means binding. It has no zero-point, thermal or spin–orbit term.", "method": "Plane-wave PAW DFT, with a dipole correction and Gaussian smearing of 0.01 eV, extrapolated to none. r²SCAN+rVV10 relaxed the slabs at a cutoff of 570 eV with the Γ point. rev-vdW-DF2, RPBE-D3, HSE06-D3 and ωB97M-V are self-consistent single points on those structures, at 510 eV (570 for ωB97M-V). D3 is the dftd3 library's, with zero damping for RPBE and Becke–Johnson damping for HSE06. The free adsorbate is in a box, at Γ, relaxed from a conformer that the learned potential OrbMol chose. The DFT code's cutoffs are the middle of a smooth edge, and its single points have its search for lower electronic states. The slab's runs have no spin, and that with the adsorbate was tested for a magnetic state.", "slab": "The slab was cut from the bulk crystal, with 4 bilayers, of which the lowest 2 are held. Its back is bare and relaxed. Its cell has 64 Zn and 64 O, and one adsorbate on one side, which is 0.75 per nm².", "search": "The learned potential PET-MAD with D3 proposed poses from 80 starts and 48 further moves, and a second search proposed other sites for a product. DFT took a few steps in 16 trials, and went on to relax 7. The search was for the whole molecule, and didn't look for its reactions, whose products may lie much lower. Starts were put in contact, so a barrier may lie between the gas and a structure here.", "known_errors": "Against 25 measured energies of small molecules on bare MgO, TiO₂ and ZnO, r²SCAN+rVV10 passed our check. It missed them by 0.12 eV on average (20% of their mean), always binding too strongly, and changes between like cases by 0.08 eV (23%). The other methods' errors in the energies were 9% in rev-vdW-DF2, 17% in RPBE-D3, 24% in HSE06-D3 and 19% in ωB97M-V. None of those adsorbates had S, so this case counts as unchecked. In 76 adsorptions of molecules on silicon and, less often, its oxide and nitride, mostly weak ones, the mean differences from our values corrected to CCSD(T) were 8% (0.05 eV) for r²SCAN+rVV10, 10% for rev-vdW-DF2, 12% for ωB97M-V, 15% for RPBE-D3 and 17% for HSE06-D3. In 70 random cases, two searches that were at least as thorough as this one differed by over 0.05 eV in five (by up to 1.2 eV, or about 50%), and in a sixth only one of them found a minimum with the molecule whole. So a lower structure is missed in a few per cent or more. In 25 cases, 1.3 to 2 times the area moved the energy by 0.02 eV on average (1%), and 0.19 at most. In 27 cases on nine crystalline faces, a slab half as thick again moved it by 0.01 eV on average (1%) and 0.08 at most, but on rutile TiO₂(110) the thickness moved it by up to 0.3 eV (12%).", "adsorption_energy_eV": {"r²SCAN+rVV10": -1.25, "rev-vdW-DF2": -1.09, "RPBE-D3": -1.18, "HSE06-D3": -1.21, "ωB97M-V": -1.16}, "agreement": "The 5 functionals agree on the sign. They span 0.16 eV, or 13% of r²SCAN+rVV10's value.", "lower_product_from_another_start": {"about": "So in r²SCAN+rVV10 the whole adsorbate is at best metastable. The barrier to this wasn't calculated and may be high, and other products may lie lower.", "binding": "It is split into C2H5S (bonded to the surface's Zn) and H (bonded to the surface's O). Within the adsorbate 1 S–H bond opened.", "energy_from_the_same_zero_eV": {"r²SCAN+rVV10": -1.74, "rev-vdW-DF2": -1.54, "RPBE-D3": -1.76, "HSE06-D3": -1.82, "ωB97M-V": -1.7}}, "log10_of_the_desorption_rate_per_s": {"about": "Only an estimate, which takes the binding energy for the barrier. Its prefactor of 1e16 per second is assumed, and could be off by two or three powers of ten. Each 0.1 eV of error in the energy is about another, and r²SCAN+rVV10 mostly binds too strongly, so the true rate is probably higher, and may lie outside the range. A reaction may come first.", "150 °C": {"r²SCAN+rVV10": 1, "range_over_the_functionals": [1, 3]}, "300 °C": {"r²SCAN+rVV10": 5, "range_over_the_functionals": [5, 6]}}, "in_r²SCAN+rVV10": {"geometry": {"about": "A bond here is a distance within 0.4 Å of the sum of two covalent radii, or 0.3 Å with H.", "binding": "Its S is bonded to 1 Zn of the surface.", "bonds_to_the_surface": {"adsorbate S (which had bonds to 1 C and 1 H) to surface Zn (which had bonds to 3 O)": {"ang": [2.4], "bond_index_ICOBI": [0.27]}}, "height_of_its_lowest_S_over_the_outermost_O_ang": 2.12, "angles_free_and_adsorbed_deg": {"at its bonded S": [[96.6], [96.9]]}, "largest_move_in_the_slab_but_for_H_ang": {"Zn": 0.36}, "shortest_distance_to_its_periodic_images_ang": 7.92}, "parts_of_the_energy_eV": {"straining_the_slab": 0.23, "straining_the_adsorbate": 0.04, "joining_the_two_in_those_shapes": -1.52}, "rVV10's_term_within_the_whole_eV": -0.3, "bader_charges_e": {"net_on_the_adsorbate's_atoms": 0.15, "at_its_closest_bonds_before_and_after": {"adsorbate S (which had bonds to 1 C and 1 H)": [0.0, 0.02], "surface Zn (which had bonds to 3 O)": [1.25, 1.22]}}, "dipole_of_the_free_adsorbate_debye": 1.72, "shift_of_the_vacuum_level_on_adsorption_eV": -0.78, "structure": {"about": "In Å, from the slab's nearest atom, with z along the outward normal.", "cell_ang": [[12.903, 0.0, 0.0], [0.0, 10.392, 0.0], [0.0, 0.0, 30.0]], "adsorbate": ["C -0.70 -0.69 3.05", "C -1.72 -1.80 2.90", "S -3.40 -1.19 2.51", "H 0.31 -1.12 3.09", "H -0.74 0.03 2.22", "H -0.86 -0.11 3.96", "H -1.47 -2.48 2.08", "H -1.81 -2.39 3.81", "H -3.36 -0.08 3.26"], "nearest_atoms_of_the_slab": ["Zn 0.00 0.00 0.00", "Zn -3.21 -0.12 0.38", "O -0.02 -3.38 0.40", "O -3.20 -3.39 0.40", "Zn -1.61 -2.77 -0.50", "O 0.01 1.81 0.38", "O -1.63 -0.81 -0.57", "O -4.81 -0.81 -0.58", "O -3.21 1.77 0.39", "Zn -4.83 -2.77 -0.44", "Zn -1.63 2.38 -0.44", "Zn 0.00 -5.19 0.02", "O 1.62 -0.82 -0.58", "Zn -3.22 -5.20 0.02"]}}, "orbital_levels_from_the_vacuum_eV": {"about": "A thin slab's edges differ from a thick crystal's, and may be those of either face. An empty level within 1.2 eV of the vacuum is left out.", "r²SCAN+rVV10": {"clean_slab_over_the_whole_zone": {"highest_filled": -5.9, "lowest_empty": -4.64}, "free_adsorbate": {"highest_filled": -5.78}, "with_the_adsorbate_on_the_mesh": {"highest_filled": -5.13, "lowest_empty": -3.84, "shares_of_those_on_the_adsorbate": [0.0, 0.01]}}, "HSE06": {"clean_slab_over_the_whole_zone": {"highest_filled": -6.7, "lowest_empty": -4.16}, "free_adsorbate": {"highest_filled": -6.4}, "with_the_adsorbate_on_the_mesh": {"highest_filled": -5.96, "lowest_empty": -3.39, "shares_of_those_on_the_adsorbate": [0.0, 0.01]}}}, "runs_below": "They are those on the slab with its adsorbate, and any that ran out of memory. The references' had like inputs, and are left out with their warnings. The first steps were stopped after six on purpose, which the DFT code can call a failure.", "run_times": ["search for poses with the learned potential PET-MAD-S 1.6.0 and D3 (137 atoms): 1,522 s on 16 vCPUs (AMD EPYC).", "r²SCAN+rVV10 first steps from several poses in the DFT code, 5 runs (137 atoms): 211 to 599 s each on 8 vCPUs (AMD EPYC).", "r²SCAN+rVV10 relaxation, 7 runs (137 atoms): 204 to 841 s each on 8 vCPUs (AMD EPYC).", "relaxations with a learned potential, and not DFT (137 atoms): 30 s on one shared H100.", "run in the DFT code that needed more memory: 116 s on 8 vCPUs (AMD EPYC).", "r²SCAN+rVV10 single point (137 atoms): 187 s on 16 vCPUs (AMD EPYC).", "r²SCAN+rVV10 single point (137 atoms): 194 s on 8 vCPUs (AMD EPYC).", "rev-vdW-DF2 and RPBE single points, 2 runs (137 atoms): 64 s each on 8 vCPUs (AMD EPYC).", "HSE06 single point, 2 runs (137 atoms): 19 s each on one H200.", "ωB97M-V single point, 2 runs (137 atoms): 22 to 25 s each on one H200."]}